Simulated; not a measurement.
{"formula": "Cs3Ba2UTe6", "space_group": "C2/m", "property": "magnetic ordering temperature, exchange couplings and magnons", "method": {"name": "r²SCAN+rVV10 fit to collinear orders' energies, with a classical Monte Carlo", "program": "The DFT code and UppASD 6.0.2", "known_error": "Our tests had too few crystals with such spins to give its error."}, "notes": ["These values belong to the calculated collinear order, which may well not be the real one, and another order would have others.", "The couplings are from the energies of collinear orders, with the relaxed crystal held. 10 runs were made, in cells of up to 24 atoms. The k-meshes have 18 to 24 points.", "The Curie–Weiss temperature is much rougher than an ordering temperature, and can have the wrong sign where couplings compete.", "With the same couplings, quantum spins S would have mean-field and Curie–Weiss temperatures (S + 1)/S times as large as these classical ones.", "The remaining notes are on the crystal's structure and ground state.", "A partly filled 5f shell has several states in r²SCAN, and a calculation can end in one that is up to 0.1 eV per atom above the lowest, with another gap and another ranking of the magnetic orders.", "The ground state's moments on uranium are the spins alone, without the orbital moments that spin–orbit coupling brings. The real moments on uranium, and their order, may be quite different, or they may vanish.", "With moments on an open 5f shell, the gap in r²SCAN+rVV10 was typically one to two thirds of HSE06's in our tests, both without spin–orbit coupling, which may narrow them.", "r²SCAN+rVV10 can choose the wrong magnetic order, or give one to a crystal that really has none."], "caution": "Some of these results are doubtful; see the notes after them.", "structure": {"cell": {"a": 8.462, "b": 14.577, "c": 9.179, "beta": 107.77}, "sites": [["Cs", "2a", 0, 0, 0], ["Cs", "4g", 0, 0.3212, 0], ["Ba", "4h", 0, 0.165, 0.5], ["U", "2d", 0, 0.5, 0.5], ["Te", "4i", 0.278, 0, 0.7046], ["Te", "8j", 0.2126, 0.353, 0.6986]], "relaxed_in": "r²SCAN+rVV10", "starting_structure": "a calculated one from the Alexandria database"}, "values": {"neel_temperature_K": null}, "ground_state": {"method": "r²SCAN+rVV10", "program": "dft", "energy_above_hull_meV_per_atom": 11, "magnetic_order": "antiferromagnetic"}, "notes_on_the_results": {"notes": ["The fit is too poor for any of the figures below to be given as a value. Such a misfit comes from couplings of more than two spins, from orbitals that are filled differently in different orders, or from longer couplings than could be fitted.", "They are fitted to E = −Σ J e·e over pairs of unit vectors, so a positive J favours parallel spins. There are 3 couplings, out to 9.2 Å, which take in those of longer bonds. Of the couplings, 1 is too small to tell from none, and taken as none. The fit misses the energies by 0.78 meV per spin, where those energies span 5.4 meV per spin. The spins are U 1.0 μB, as their shares of the net moment when all are parallel. Spin–orbit coupling is left out, and the functional describes the f moments of U badly, so what follows may be far from the truth.", "The chief couplings in meV, each with the first atom's number of such neighbours and how their spins lie: U–U −1.09 (4 at 8.43 Å, opposed), −1.03 (2 at 8.46 Å, parallel).", "All of one atom's couplings add up to: U +2.28 meV. In such a sum each counts as positive where it favours this order. In the model, parallel spins lie 4.3 meV per spin above this order, with the structure held.", "Cooled in UppASD, the model ends in a spiral or canted state, 0.46 meV per spin below this order. That gain is 28.9% of the cooled state's energy. In that state the U–U pairs at 8.43 Å that are opposed in this order have a mean cosine of −0.50, and the U–U pairs at 8.46 Å that are parallel in this order have a mean cosine of −0.50. The gain is under twice what the fit misses its own energies by, so it doesn't show which state is really lower.", "In a classical Monte Carlo (UppASD) the cooled state orders at 3.8 K, against 12 K in mean field. That state isn't the collinear order that was calculated. In one direction its order has next to no stiffness, since its layers or chains are hardly coupled or since couplings cancel, and a lone layer or chain of such spins never quite orders. So the Monte Carlo's figure is only an estimate: the temperature at which the order spreads across the finite sample that was simulated, or across one of its layers. Whether and where the real crystal orders would depend on its anisotropy and on quantum fluctuations, which are left out. The Curie–Weiss temperature is −25 K for these classical spins."]}, "run_times": {"this_property": ["r²SCAN+rVV10 single point, 10 runs (24 atoms, spin-polarised): from 17 s to 63 s (both of those: 24 k-points) on 16 vCPUs, summing to 5.0 min.", "UppASD, classical Heisenberg Monte Carlo temperature scan with the model's ground state (2 spins and 6 couplings per cell, supercells of some thousands of spins): 36 s on 16 vCPUs (Intel Xeon).", "Together these used 90 vCPU-minutes."]}}